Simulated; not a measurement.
{"title": "On fluorinated β-Ga₂O₃(010), with 11.6 F per nm², one Ga atom takes 3 Br in exchange for the surface's halide", "sort": "ligand exchange", "process": "A model of a step in thermal atomic layer etching. Materials and reagents are varied systematically, so this pair needn't be a known or workable etch.", "surface": "fluorinated β-Ga₂O₃(010), with 11.6 F per nm². The reacting atom is one of the top Ga atoms, chosen for its bonds to F. It starts with 3 F and 2 O as neighbours, of which no F is terminal.", "notation": "Each energy is that of its equation's right side less the left, so it's negative where energy is released. What isn't in square brackets is a gas.", "series": [{"series": "On fluorides and fluorinated surfaces, a metal atom takes 3 Br in exchange for the surface's halide", "what_changes": "the surface", "here": "fluorinated β-Ga₂O₃(010), with 11.6 F per nm²"}, {"series": "On fluorinated β-Ga₂O₃(010), with 11.6 F per nm², one Ga atom takes 3 of an anionic ligand in exchange for the surface's halide", "what_changes": "the ligand", "here": "Br"}, {"series": "On fluorinated β-Ga₂O₃(010), with 11.6 F per nm², one Ga atom takes one Br after another", "what_changes": "their number", "here": 3}, {"series": "On fluorides and fluorinated surfaces, a metal atom takes as many Br as its valence", "what_changes": "the surface", "here": "fluorinated β-Ga₂O₃(010), with 11.6 F per nm²"}], "method": {"slab": "The slab was cut from the bulk crystal, with 6 planes, of which the lowest 2 are held. Some of the top layer's O were each exchanged for two F, at places that were sought with the learned potential PET-MAD and ranked in r²SCAN+rVV10. Its back has the same ending, which is held too. For this record DFT relaxed all but the 48 held atoms of the slab's 136 (Ga₄₈O₅₆F₃₂), in a periodic cell of 11.59 by 12.21 Å at 104° (1.37 nm²) that is 30 Å high.", "dft": "Plane-wave PAW DFT in our DFT code, with a cutoff of 570 eV (around which the plane waves fade out), the Γ point alone, Gaussian smearing of 0.02 eV and a dipole correction. Each gas is one molecule in a box, at the same cutoff. Structures were converged on r²SCAN+rVV10's own forces, to 0.03 eV/Å unless a doubt says otherwise, by our optimiser, in which a learned potential only chooses the next point. Each energy is then a single point with a search for lower electronic states, magnetic ones included. The values in HSE06-D3(BJ), rev-vdW-DF2, RPBE and ωB97M-V are such single points on r²SCAN+rVV10's structures, and not those methods' own minima or saddles. RPBE has no dispersion term, so can put a state that dispersion binds, as it does a large adsorbed molecule, far too high.", "search": "Each changed surface was searched with the potential PET-MAD-S 1.6, learned from r²SCAN without spin, with D3(BJ) added, in 432 to 624 relaxations from random starts, short hot dynamics, ligands placed anew and hops of anions. Only forms in which every ligand is whole and bonded to the reacting atom, and no other metal atom has moved by over 1.6 Å, were counted. Those counts include a deeper search, from new starts and with more moves of anions, for the surface with 2 Br on its Ga atom and 2 F fewer, the surface with 3 Br on its Ga atom and 3 F fewer and the surface without its Ga atom and 3 F. The vacancy was also searched without the limit on moves. Molecules' shapes and spins were searched with the learned potential OrbMol-v2. DFT relaxed the lowest one or few of each, and its own lowest is given. A lower form may exist."}, "known_errors": ["This sort missed our check against the temperatures at which chlorosilanes and TiCl₄ begin to etch fluoride powders, which tests only an order. Over 17 cases, the energy of an atom's whole removal from one flat face in r²SCAN+rVV10 put 28 of 38 like pairs (74%) in the measured order, where the mark was 75% and chance gives 50%. Those cases rest on seven slabs, and no other ligand or sort of surface was tested.", "A search with twice the effort and another seed led DFT to a form of one of the changed surfaces over 0.1 eV lower in 11 of 46 repeated cases (by up to 1.33 eV). Those repeats were made without any deeper search. On halides, slabs with 1.5 to 2.1 times the atoms changed 12 cases' energies by 0.076 eV on average (2.1% of their mean size), and by at most 0.22. VASP, on the same structures and where it found the same total moments, changed 26 cases' energies by 0.035 eV on average (1.3% of their mean size), and by at most 0.18. A finer k-mesh changed 24 cases' energies by 0.007 eV on average (0.2% of their mean size), and by at most 0.08.", "With two or more ligands on the atom, one search alone can miss a far lower form. ", "Molecules and crystals passed our check of the changes between like cases, against measured or tabulated enthalpies, which include the vibrations that these energies lack. r²SCAN+rVV10's mean errors, with their shares of the enthalpies' mean size, were 0.17 eV (5%) for 19 sublimations of halides, 0.10 eV (9%) for 13 gaseous dimers and adducts, 0.31 eV (33%) for 9 gas reactions that each exchange two to four F for Cl (half of it from InF₃ alone) and 0.33 eV (35%) for 4 reactions that form gaseous acetylacetonates. In the first two groups its values mostly lie above the enthalpies. On r²SCAN+rVV10's structures the four shares were 4, 8, 50 and 52% in HSE06-D3(BJ); 11, 10, 39 and 46% in rev-vdW-DF2; 43, 42, 41 and 53% in RPBE; 4, 5, 35 and 24% in ωB97M-V.", "Energies are electronic ones, extrapolated to no smearing, with no zero-point, thermal or entropy terms and no spin–orbit coupling. They hold for this slab and coverage, and the slab's size wasn't varied for this case.", "These are differences between minima. No barrier was calculated, nor any decomposition of the ligands, and each gas is the one written molecule, though some would condense or form larger ones."], "values": [{"quantity": "energy to take up the last ligand from its acid", "definition": "[the surface with 2 Br on its Ga atom and 2 F fewer] + HBr → [the surface with 3 Br on its Ga atom and 3 F fewer] + HF", "eV": {"r²SCAN+rVV10": 0.39, "HSE06-D3(BJ)": 0.01, "rev-vdW-DF2": 0.08, "RPBE": -0.43, "ωB97M-V": 0.34}, "agreement": "The 4 methods with dispersion agree on the sign, and span 0.38 eV, or 97% of r²SCAN+rVV10's value. RPBE, without dispersion, has the opposite sign to r²SCAN+rVV10."}, {"quantity": "energy for the atom to leave with its ligands", "definition": "[the surface with 3 Br on its Ga atom and 3 F fewer] → [the surface without its Ga atom and 3 F] + GaBr₃", "eV": {"r²SCAN+rVV10": 3.6, "HSE06-D3(BJ)": 3.54, "rev-vdW-DF2": 3.02, "RPBE": 1.4, "ωB97M-V": 3.57}, "agreement": "The 4 methods with dispersion agree on the sign, and span 0.58 eV, or 16% of r²SCAN+rVV10's value. RPBE, without dispersion, has the same sign as r²SCAN+rVV10."}, {"quantity": "energy for the atom to leave as its plain halide", "definition": "[the starting surface] → [the surface without its Ga atom and 3 F] + GaF₃", "eV": {"r²SCAN+rVV10": 4.97, "HSE06-D3(BJ)": 4.35, "rev-vdW-DF2": 3.98, "RPBE": 2.21, "ωB97M-V": 4.9}, "agreement": "The 4 methods with dispersion agree on the sign, and span 0.99 eV, or 20% of r²SCAN+rVV10's value. RPBE, without dispersion, has the same sign as r²SCAN+rVV10."}, {"quantity": "energy of the whole removal from this site", "definition": "[the starting surface] + 3 HBr → [the surface without its Ga atom and 3 F] + GaBr₃ + 3 HF", "eV": {"r²SCAN+rVV10": 3.41, "HSE06-D3(BJ)": 2.54, "rev-vdW-DF2": 2.45, "RPBE": 0.7, "ωB97M-V": 3.32}, "agreement": "The 4 methods with dispersion agree on the sign, and span 0.96 eV, or 28% of r²SCAN+rVV10's value. RPBE, without dispersion, has the same sign as r²SCAN+rVV10."}, {"quantity": "energy of the vacancy's healing", "definition": "[the surface without its Ga atom and 3 F] → [the surface without its Ga atom and 3 F, with its other metal atoms free to change sites]", "eV": {"r²SCAN+rVV10": -1.22, "HSE06-D3(BJ)": -1.05, "rev-vdW-DF2": -0.94, "RPBE": -0.64, "ωB97M-V": -1.12}, "agreement": "The 4 methods with dispersion agree on the sign, and span 0.28 eV, or 23% of r²SCAN+rVV10's value. RPBE, without dispersion, has the same sign as r²SCAN+rVV10."}, {"quantity": "dimerisation energy of the product", "definition": "2 GaBr₃ → (GaBr₃)₂", "eV": {"r²SCAN+rVV10": -0.98, "HSE06-D3(BJ)": -0.97, "rev-vdW-DF2": -0.8, "RPBE": -0.39, "ωB97M-V": -0.89}, "agreement": "The 4 methods with dispersion agree on the sign, and span 0.18 eV, or 18% of r²SCAN+rVV10's value. RPBE, without dispersion, has the same sign as r²SCAN+rVV10."}, {"quantity": "energy to take up the last ligand from another reagent", "definition": "[the surface with 2 Br on its Ga atom and 2 F fewer] + SiBr₄ → [the surface with 3 Br on its Ga atom and 3 F fewer] + SiFBr₃", "eV": {"r²SCAN+rVV10": -0.16, "HSE06-D3(BJ)": -0.4, "rev-vdW-DF2": -0.4, "RPBE": -0.89, "ωB97M-V": -0.2}, "agreement": "The 4 methods with dispersion agree on the sign, and span 0.24 eV, or 150% of r²SCAN+rVV10's value. RPBE, without dispersion, has the same sign as r²SCAN+rVV10."}, {"quantity": "energy of the whole removal from this site by that reagent", "definition": "[the starting surface] + 3 SiBr₄ → [the surface without its Ga atom and 3 F] + GaBr₃ + 3 SiFBr₃", "eV": {"r²SCAN+rVV10": 1.76, "HSE06-D3(BJ)": 1.32, "rev-vdW-DF2": 1.01, "RPBE": -0.67, "ωB97M-V": 1.71}, "agreement": "The 4 methods with dispersion agree on the sign, and span 0.75 eV, or 43% of r²SCAN+rVV10's value. RPBE, without dispersion, has the opposite sign to r²SCAN+rVV10."}], "notes": ["In the search for the surface with 2 Br on its Ga atom and 2 F fewer, the learned potential met a form 0.45 eV below its own lowest, in which a ligand was no longer bonded to the reacting atom, and which DFT didn't calculate. That form was passed over, so the state may be metastable.", "In the search for the surface with 3 Br on its Ga atom and 3 F fewer, the learned potential met a form 0.84 eV below its own lowest, in which a ligand was no longer bonded to the reacting atom, and which DFT didn't calculate. That form was passed over, so the state may be metastable.", "With 3 Br, the Ga atom has moved 5.2 Å from its site, and is already partly removed.", "The energies of leaving and removal are to the vacancy at the atom's own site. Adding the energy of healing gives them once its neighbours have moved."], "states": {"about": "All of these are r²SCAN+rVV10's, unless a key names another method. An atom's number is its place in the cell, and a bonded neighbour is any atom within about 1.3 times the sum of the covalent radii. A slab's gap and edges are those of the whole thin slab at its k-points, surface states and underside included, so they aren't the material's own. Where a molecule has no bound empty level, its LUMO is a state of its box. The dipole is the whole cell's, and is positive where its positive end is on top. Numbers differ from state to state. Positions are those of the reacting atom, its ligands and their bonded neighbours, or of the atoms around a vacancy, with the vacuum along +z.", "each": [{"state": "the starting surface", "formula": "Ga₄₈O₅₆F₃₂", "bonded_neighbours_Å": {"Ga125": "O102 1.85, O116 1.87, F109 1.93, F131 1.94, F129 1.98"}, "bonds_that_tie_it_to_the_surface_Å": {"Ga125": [1.85, 1.87, 1.93, 1.94, 1.98]}, "bader_charges_e": {"Ga125": 2.11}, "gap_eV": {"r²SCAN+rVV10": 3.34, "HSE06-D3(BJ)": 4.58}, "band_edges_from_the_vacuum_eV": {"r²SCAN+rVV10": {"highest_filled": -8.92, "lowest_empty": -5.59}, "HSE06-D3(BJ)": {"highest_filled": -9.83, "lowest_empty": -5.24}}, "dipole_e_Å": 0.0, "positions_Å": "O102 4.33 -0.01 13.62; F109 5.69 2.14 14.81; O116 2.88 2.11 14.84; Ga125 4.26 0.91 15.23; F129 5.79 0.00 16.08; F131 2.89 0.00 16.27"}, {"state": "the surface with 2 Br on its Ga atom and 2 F fewer", "formula": "Ga₄₈O₅₆Br₂F₃₀", "other_starts_relaxed_by_dft_lie_higher_by_eV": [0.29, 0.29, 0.3], "bonded_neighbours_Å": {"Ga124": "O115 1.85, O102 1.87, F109 1.94, Br136 2.52, Br135 2.60"}, "bonds_that_tie_it_to_the_surface_Å": {"Ga124": [1.85, 1.87, 1.94]}, "ligands'_bonds_to_metal_atoms_Å": ["Br: Br135–Ga124 2.60, Br135–Ga126 2.39", "Br: Br136–Ga124 2.52, Br136–Ga125 2.42"], "rise_from_its_starting_place_Å": 0.07, "bader_charges_e": {"Ga124": 1.85, "Br135": -0.44, "Br136": -0.42, "sum over the ligands": -0.86}, "gap_eV": {"r²SCAN+rVV10": 3.01, "HSE06-D3(BJ)": 3.98}, "dipole_e_Å": 0.14}, {"state": "the surface with 3 Br on its Ga atom and 3 F fewer", "formula": "Ga₄₈O₅₆Br₃F₂₉", "other_starts_relaxed_by_dft_lie_higher_by_eV": [0.45, 1.08, 1.08], "bonded_neighbours_Å": {"Ga124": "F130 1.86, F129 2.11, Br135 2.24, Br136 2.37, Br134 2.69"}, "bonds_that_tie_it_to_the_surface_Å": {"Ga124": [1.86, 2.11]}, "ligands'_bonds_to_metal_atoms_Å": ["Br: Br134–Ga119 2.35, Br134–Ga124 2.69", "Br: Br135–Ga124 2.24", "Br: Br136–Ga124 2.37, Br136–Ga126 2.57"], "rise_from_its_starting_place_Å": 1.57, "bader_charges_e": {"Ga124": 1.67, "Br134": -0.45, "Br135": -0.4, "Br136": -0.43, "sum over the ligands": -1.29}, "gap_eV": {"r²SCAN+rVV10": 3.02, "HSE06-D3(BJ)": 3.92}, "band_edges_from_the_vacuum_eV": {"r²SCAN+rVV10": {"highest_filled": -8.23, "lowest_empty": -5.21}, "HSE06-D3(BJ)": {"highest_filled": -8.79, "lowest_empty": -4.87}}, "dipole_e_Å": 0.24, "positions_Å": "Ga119 2.72 -3.77 14.84; Ga124 0.08 -1.70 16.80; Ga126 2.83 -0.11 14.83; F129 -1.15 -0.02 16.45; F130 -0.05 -2.01 14.98; Br134 1.61 -3.91 16.91; Br135 -1.37 -2.50 18.32; Br136 1.85 -0.17 17.20"}, {"state": "HBr", "formula": "HBr", "bonded_neighbours_Å": {"H1": "Br2 1.42"}, "bader_charges_e": {"H1": 0.13, "Br2": -0.13}}, {"state": "HF", "formula": "HF", "bonded_neighbours_Å": {"H1": "F2 0.92"}, "bader_charges_e": {"H1": 0.72, "F2": -0.72}}, {"state": "the surface without its Ga atom and 3 F", "formula": "Ga₄₇O₅₆F₂₉", "other_starts_relaxed_by_dft_lie_higher_by_eV": [0.31], "bonded_neighbours_Å": {"Ga125": "F129 1.74, O103 1.90, O102 1.94, O115 1.96, O113 2.07", "O115": "Ga117 1.78, Ga99 1.89, Ga125 1.96", "O102": "Ga81 1.84, Ga98 1.87, Ga125 1.94", "Ga117": "F131 1.72, F110 1.94, O115 1.78, O90 1.88", "F129": "Ga125 1.74", "F127": "Ga124 1.72", "Ga97": "O112 1.91, O101 1.92, O85 1.93, O105 2.07, O73 2.13, F110 1.94", "Ga124": "F127 1.72, F109 1.87, O114 1.83, O101 1.87"}, "gap_eV": {"r²SCAN+rVV10": 3.19, "HSE06-D3(BJ)": 4.46}, "dipole_e_Å": -0.48, "positions_Å": "Ga97 4.27 13.74 13.60; O102 1.35 11.76 13.66; O115 -0.17 13.72 14.86; Ga117 1.11 14.94 15.05; Ga124 4.48 10.82 15.21; Ga125 -0.06 11.77 14.98; F127 4.19 11.77 16.62; F129 -0.16 11.69 16.72"}, {"state": "GaBr₃", "formula": "GaBr₃", "bonded_neighbours_Å": {"Ga1": "Br4 2.25, Br3 2.25, Br2 2.25"}, "bader_charges_e": {"Ga1": 1.37, "Br2": -0.46, "Br3": -0.46, "Br4": -0.46}, "homo_lumo_gap_eV": {"r²SCAN+rVV10": 4.74, "HSE06-D3(BJ)": 5.56}, "positions_Å": "Ga1 8.22 8.11 8.13; Br2 9.31 8.33 6.18; Br3 6.70 6.47 8.38; Br4 8.63 9.52 9.83"}, {"state": "GaF₃", "formula": "GaF₃", "bonded_neighbours_Å": {"Ga1": "F4 1.72, F2 1.72, F3 1.72"}, "bader_charges_e": {"Ga1": 2.07, "F4": -0.69}}, {"state": "the surface without its Ga atom and 3 F, with its other metal atoms free to change sites", "formula": "Ga₄₇O₅₆F₂₉", "other_starts_relaxed_by_dft_lie_higher_by_eV": [0.27, 0.5], "bonded_neighbours_Å": {"Ga124": "O112 1.88, O114 1.89, O102 1.91, O103 1.95, F127 1.94", "O114": "Ga116 1.81, Ga124 1.89, Ga99 1.94", "O102": "Ga81 1.82, Ga98 1.89, Ga124 1.91", "Ga116": "F130 1.72, F126 1.92, O114 1.81, O90 1.85", "F127": "Ga125 1.87, Ga124 1.94", "Ga97": "O85 1.89, O111 1.89, O101 1.93, O105 2.02, O73 2.20, F126 1.94", "Ga98": "O86 1.87, O112 1.88, O102 1.89, O107 1.96, O74 1.98", "Ga125": "F128 1.86, F127 1.87, F110 1.90, F109 1.90, O103 2.02, O104 2.03"}, "gap_eV": {"r²SCAN+rVV10": 3.37, "HSE06-D3(BJ)": 4.61}, "dipole_e_Å": -0.31}, {"state": "(GaBr₃)₂", "formula": "Ga₂Br₆", "bonded_neighbours_Å": {"Ga1": "Br2 2.26, Br3 2.26, Br4 2.47, Br8 2.47", "Ga5": "Br6 2.26, Br7 2.26, Br8 2.47, Br4 2.47"}, "bader_charges_e": {"Ga1": 1.41, "Ga5": 1.41, "Br8": -0.47}}, {"state": "SiBr₄", "formula": "SiBr₄", "bonded_neighbours_Å": {"Si1": "Br4 2.19, Br3 2.19, Br5 2.19, Br2 2.19"}, "bader_charges_e": {"Si1": 2.72, "Br5": -0.68}}, {"state": "SiFBr₃", "formula": "SiBr₃F", "bonded_neighbours_Å": {"Si1": "F2 1.58, Br3 2.18, Br4 2.18, Br5 2.18"}, "bader_charges_e": {"Si1": 2.94, "F2": -0.86, "Br5": -0.69}}]}, "run_times": ["r²SCAN+rVV10 relaxation in our DFT code, with the learned potential PET-MAD choosing the steps, 15 runs (132 to 136 atoms): 33 to 250 s each on 16 vCPUs (AMD EPYC, Intel Xeon).", "r²SCAN+rVV10 single point in our DFT code, with a search for lower electronic states, 15 runs (132 to 136 atoms): 56 to 185 s each on 16 vCPUs (AMD EPYC, AMD EPYC 9755, Intel Xeon).", "search for low forms with the learned potential PET-MAD and D3(BJ), 7 runs (132 to 136 atoms): 1,097 to 3,575 s each on 16 vCPUs (AMD EPYC, Intel Xeon).", "search for low forms with the learned potential PET-MAD and D3(BJ), 3 runs (132 to 136 atoms): 1,759 to 1,982 s each on 32 vCPUs (AMD EPYC, Intel Xeon).", "rev-vdW-DF2 single point in our DFT code, with a search for lower electronic states, 5 runs (132 to 136 atoms): 44 to 139 s each on 16 vCPUs (AMD EPYC, Intel Xeon).", "RPBE single point in our DFT code, with a search for lower electronic states, 5 runs (132 to 136 atoms): 32 to 121 s each on 16 vCPUs (AMD EPYC, Intel Xeon).", "HSE06-D3(BJ) single point in our DFT code, with a search for lower electronic states, 3 runs (132 to 136 atoms): 14 to 20 s each on one H200.", "ωB97M-V single point in our DFT code, with a search for lower electronic states, 3 runs (132 to 136 atoms): 28 to 46 s each on one H200.", "HSE06-D3(BJ) single point in our DFT code, with a search for lower electronic states, 2 runs (136 atoms): 670 to 675 s each on 16 vCPUs (AMD EPYC 9755, Intel Xeon).", "ωB97M-V single point in our DFT code, with a search for lower electronic states, 2 runs (136 atoms): 1,279 to 5,504 s each on 16 vCPUs (AMD EPYC, Intel Xeon).", "search for a molecule's low forms with the learned potential OrbMol-v2, 7 runs (2 to 7 atoms): 9 to 16 s each on 8 vCPUs (AMD EPYC, Intel Xeon).", "r²SCAN+rVV10 relaxation of a molecule in our DFT code, with the learned potential OrbMol-v2 choosing the steps, 7 runs (2 to 8 atoms): 12 to 18 s each on 16 vCPUs (AMD EPYC).", "r²SCAN+rVV10 single point of a molecule in our DFT code, with a search for lower electronic states, 6 runs (2 to 5 atoms): 27 to 37 s each on 8 vCPUs (AMD EPYC).", "rev-vdW-DF2 single point of a molecule in our DFT code, with a search for lower electronic states, 6 runs (2 to 5 atoms): 18 to 25 s each on 8 vCPUs (AMD EPYC).", "RPBE single point of a molecule in our DFT code, with a search for lower electronic states, 6 runs (2 to 5 atoms): 9 to 13 s each on 8 vCPUs (AMD EPYC).", "HSE06-D3(BJ) single point of a molecule in our DFT code, with a search for lower electronic states, 3 runs (2 to 4 atoms): 19 to 23 s each on 8 vCPUs (AMD EPYC).", "ωB97M-V single point of a molecule in our DFT code, with a search for lower electronic states, 3 runs (2 to 4 atoms): 59 to 66 s each on 8 vCPUs (AMD EPYC).", "HSE06-D3(BJ) single point of a molecule in our DFT code, with a search for lower electronic states, 4 runs (4 to 8 atoms): 11 to 13 s each on one H200.", "ωB97M-V single point of a molecule in our DFT code, with a search for lower electronic states, 2 runs (4 to 5 atoms): 16 to 17 s each on one H200.", "r²SCAN+rVV10 single point of a molecule in our DFT code, with a search for lower electronic states (8 atoms): 25 s on 16 vCPUs (AMD EPYC).", "rev-vdW-DF2 single point of a molecule in our DFT code, with a search for lower electronic states (8 atoms): 18 s on 16 vCPUs (AMD EPYC).", "RPBE single point of a molecule in our DFT code, with a search for lower electronic states (8 atoms): 10 s on 16 vCPUs (AMD EPYC).", "ωB97M-V single point of a molecule in our DFT code, with a search for lower electronic states, 2 runs (5 to 8 atoms): 17 s each on one H100."]}